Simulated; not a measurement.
{"formula": "Sr2FeHfO6", "space_group": "Fm-3m", "property": "altermagnetism and spin splitting", "method": {"name": "r²SCAN+U (U = 2.5 eV on Fe)", "program": "dft", "known_error": "Its classing of a given order agreed with a second analysis for all 137 antiferromagnets in our tests, so it is as sure as the calculated order and structure."}, "notes": ["The values leave out spin–orbit coupling.", "The remaining notes are on the crystal's structure and ground state.", "r²SCAN+U can choose the wrong magnetic order, or give one to a crystal that really has none."], "caution": "The crystal's structure or ground state is in some doubt; see the notes after the results.", "structure": {"cell": {"a": 7.963}, "sites": [["Sr", "8c", 0.25, 0.25, 0.25], ["Fe", "4a", 0, 0, 0], ["Hf", "4b", 0.5, 0.5, 0.5], ["O", "24e", 0.2433, 0, 0]], "relaxed_in": "r²SCAN+U (U = 2.5 eV on Fe)", "starting_structure": "a calculated one from the Materials Project"}, "values": {"is_altermagnet": false, "largest_spin_moment_within_a_sphere_μB": 3.57}, "ground_state": {"method": "r²SCAN+U", "program": "dft", "energy_above_hull_meV_per_atom": 54, "magnetic_order": "antiferromagnetic"}, "notes_on_the_results": {"notes": ["In the calculated order, spins are opposed in 2/3 of the Fe–Fe pairs at 5.63 Å and in none at 7.96 Å. The real crystal's pattern can be another.", "It isn't an altermagnet, since a translation takes one spin's atoms to the other's, which makes the two spins' bands the same at every k-point. None of the orders that were searched is one.", "The remaining notes are on the crystal's structure and ground state.", "Another structure of this formula, one from the Materials Project in space group C2/m, lies 8 meV per atom below the crystal.", "The Fe ions lie on a symmetry axis and, by a rough count from the net moment, may have their d level partly filled, and no run started from a Jahn–Teller distortion that alternates from ion to ion. So r²SCAN+U could have missed a gap that needs such a distortion, or an order of the orbitals or charges.", "The crystal comes out as a metal with its U, which suits insulators: a U favours moments, and an order of charges or orbitals that would open a gap can be missed."]}}